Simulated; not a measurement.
{"reaction": "CHI3 → CI3 + H", "what": "Loss of H from triiodomethane as a radical, in the gas", "about": "Each species is calculated as one uncharged molecule in vacuum, in its lowest form found, whatever its form in a real solid, liquid or vapour. Molecules are chosen to fill series, and some have never been made.", "series": ["Loss of H from MHI3 as a radical, in the gas", "Loss of H from CHZ3 as a radical, in the gas", "Loss of H from CHₙI₄₋ₙ as a radical, in the gas"], "method": {"program": "The DFT code, in Gaussian basis sets, with all electrons and scalar relativity (X2C).", "structures": "Shapes, conformers and spins were searched with the learned potential OrbMol-v2. The lowest few of each spin were then relaxed in PBE0-D3(BJ), which also gave the harmonic vibrations. That used x2c-TZVPPall on C and H, and the energies' basis on other atoms.", "energies": "Single points on those structures, each with a search for lower electronic states, in x2c-TZVPPall (quadruple zeta from K on) with added diffuse functions, and with no counterpoise correction. Open shells are unrestricted, and so is a singlet where that lowers it. Each species has the spin that is lowest in ωB97M-V, which is the main method. ωB97M(2) is a double hybrid.", "CCSD(T)": "On restricted Hartree–Fock orbitals, in x2c-TZVPPall, plus MP2's change on going to x2c-QZVPPall with added diffuse functions. Hf to Hg instead have cc-pwCVTZ-PP and cc-pwCVQZ-PP, with core potentials. The valence is correlated, with any shells just under it, and the rest is frozen. It isn't extrapolated to a complete basis.", "thermal_terms": "An ideal gas at 1 bar, of rigid rotors with PBE0-D3(BJ)'s unscaled harmonic vibrations. The entropy of modes under about 100 cm⁻¹ is damped by Grimme's formula. Only one conformer counts, so entropies and free energies of floppy molecules are rough. All the methods share these terms, and the spin–orbit shift.", "charges_and_bond_orders": "Intrinsic charges and spin populations come from the DFT code's own form of intrinsic atomic orbitals, and bond orders are Wiberg–Mayer indices in similar orbitals.", "spin_orbit_coupling": "Its shift is that of self-consistent two-component PBE0, in a triple-zeta basis with spin–orbit core potentials on heavy atoms. A light degenerate radical has its first-order lowering instead, and a free F, Cl or Br atom has its hydride's shift plus that lowering (an atom's from the DFT code's built-in PBE atom)."}, "check_against_measurements": "On 36 measured main-group bond enthalpies (nearly all to H, halogens or alkyls, and none of them to Ga or In), ωB97M-V is off by a mean of 10 kJ/mol (3.1%), and passes the marks that were set beforehand. Its changes between like molecules are 18% off, and 40 of the 40 clear ones have the right sign. The other methods' mean errors are PBE0-D3(BJ) 4.7% on 39, r²SCAN-D4 5.4% on 39, ωB97M(2) 3.3%, CCSD(T) 3.3% on 38. Cases that the two ωB97M functionals were probably fitted to don't count for those.", "check_of_the_search": "Of 139 random reactions that were searched again, with 2.5 times the effort and other random starts, 0 of 263 species and 2 of 32 saddles came out over 4 kJ/mol lower. The largest fall in a barrier was 41 kJ/mol (13%). The reaction enthalpies moved by a mean of 0.1 kJ/mol (0.04%). That leaves out 1 whose repeat hadn't ended.", "products_less_reactants": {"enthalpy_at_298_K_kJ_per_mol": {"ωB97M-V": 384.1, "PBE0-D3(BJ)": 364.4, "r²SCAN-D4": 358.1, "ωB97M(2)": 383.5, "CCSD(T)": 383.0}, "agreement": "The 5 values agree on its sign. They span 26 kJ/mol, or 7% of ωB97M-V's.", "its_parts_kJ_per_mol": {"ωB97M-V electronic energy": 409.9, "spin–orbit shift": -0.1, "PBE0-D3(BJ) zero-point energy": -32.3, "heating to 298 K": 6.6}, "PBE0-D3(BJ)_entropy_at_298_K_J_per_mol_K": 119, "ωB97M-V_Gibbs_energy_at_1_bar_kJ_per_mol": {"298 K": 349, "500 K": 324, "700 K": 298}, "D3(BJ)_dispersion's_part_of_PBE0's_value_kJ_per_mol": 2.2}, "the_broken_bond_in_PBE0-D3(BJ)": {"ligand": "H", "distances_Å": {"C–H": 1.083}, "bond_order": 0.92, "relaxed_force_constant_N_per_m": 559, "ligand's_intrinsic_charge_e": 0.24, "ligand's_Bader_charge_e": 0.12, "electronic_energy_to_part_the_unrelaxed_fragments_kJ_per_mol": 408, "their_relaxation_afterwards_kJ_per_mol": {"the rest": -19, "the ligand": 0}}, "ceilings_on_the_rate": {"method": "A rough ceiling, as no path was searched: the equilibrium constant, times the rate at which the two products would rejoin if every collision of hard spheres 5 Å across did so, and at most kT/h. A barrier to rejoining, a change of spin or the need to line up makes the real rate lower, perhaps by powers of ten. It's the forward rate alone, in the high-pressure limit, so a small molecule at a reactor's pressure can be far slower, and a surface far faster. The rates aren't checked against measurements, and an error of 10 kJ/mol changes one 8-fold at 300 °C. The methods share their entropies, whose error can be tenfold too, and isn't in the spread.", "200 °C": {"log10_of_the_rate_per_s": {"ωB97M-V": -25.5, "PBE0-D3(BJ)": -23.4, "r²SCAN-D4": -22.7, "ωB97M(2)": -25.5, "CCSD(T)": -25.4}, "spread_across_methods_in_powers_of_ten": 2.9, "in_ωB97M-V": {"set_by": "the products' parting", "ΔH_kJ_per_mol": 387, "log10_of_the_prefactor_of_exp(−ΔH/RT)_per_s": 17.2}}, "300 °C": {"log10_of_the_rate_per_s": {"ωB97M-V": -18.1, "PBE0-D3(BJ)": -16.3, "r²SCAN-D4": -15.8, "ωB97M(2)": -18.1, "CCSD(T)": -18.0}, "spread_across_methods_in_powers_of_ten": 2.4, "in_ωB97M-V": {"set_by": "the products' parting", "ΔH_kJ_per_mol": 388, "log10_of_the_prefactor_of_exp(−ΔH/RT)_per_s": 17.2}}, "400 °C": {"log10_of_the_rate_per_s": {"ωB97M-V": -12.9, "PBE0-D3(BJ)": -11.4, "r²SCAN-D4": -10.9, "ωB97M(2)": -12.9, "CCSD(T)": -12.8}, "spread_across_methods_in_powers_of_ten": 2.0, "in_ωB97M-V": {"set_by": "the products' parting", "ΔH_kJ_per_mol": 389, "log10_of_the_prefactor_of_exp(−ΔH/RT)_per_s": 17.3}}}, "species": [{"species": "CHI3", "name": "triiodomethane", "formula": "CHI3", "spin": "singlet", "starts_relaxed": {"by the learned potential": 16, "by DFT, until clearly higher": 3}, "in_PBE0-D3(BJ)": {"bonds_to_the_centre": [{"ligand": "H", "count": 1, "distances_Å": {"C–H": 1.083}, "bond_order": 0.92, "relaxed_force_constant_N_per_m": 559, "ligand's_intrinsic_charge_e": 0.24}, {"ligand": "I", "count": 3, "distances_Å": {"C–I": 2.129}, "bond_order": 0.99, "relaxed_force_constant_N_per_m": 197, "ligand's_intrinsic_charge_e": 0.11}], "angles_degrees": {"H–C–I": [106], "I–C–I": [113]}, "centre's_charge_e": {"intrinsic": -0.56, "Bader": -0.5}, "dipole_moment_D": 0.58, "highest_filled_level_eV": -7.26, "orbital_gap_eV": 4.54, "zero_point_energy_kJ_per_mol": 44.3, "entropy_at_298_K_J_per_mol_K": 354, "strongest_harmonic_infrared_bands_[cm⁻¹,km/mol]": [[606, 91], [1096, 81], [3195, 13]], "atoms_Å": "C 0.000 0.000 0.000; H -0.525 -0.943 -0.089; I -1.484 1.518 -0.159; I 0.942 -0.033 1.910; I 1.399 0.048 -1.605"}}, {"species": "CI3", "name": "carbon triiodide", "formula": "CI3", "spin": "doublet", "⟨S²⟩_in_ωB97M-V": 0.758, "starts_relaxed": {"by the learned potential": 16, "by DFT, until clearly higher": 3}, "in_PBE0-D3(BJ)": {"bonds_to_the_centre": [{"ligand": "I", "count": 3, "distances_Å": {"C–I": 2.058}, "bond_order": 1.11, "relaxed_force_constant_N_per_m": 228, "ligand's_intrinsic_charge_e": 0.2}], "angles_degrees": {"I–C–I": [119]}, "centre's_charge_e": {"intrinsic": -0.61, "Bader": -0.67}, "centre's_intrinsic_spin_population": 0.8, "dipole_moment_D": 0.16, "highest_filled_level_eV": -6.06, "orbital_gap_eV": 3.3, "zero_point_energy_kJ_per_mol": 12.0, "entropy_at_298_K_J_per_mol_K": 357, "strongest_harmonic_infrared_bands_[cm⁻¹,km/mol]": [[135, 2], [721, 131]], "atoms_Å": "C 0.000 0.000 0.000; I 1.469 0.992 1.045; I -1.377 1.093 -1.070; I 0.264 -1.991 -0.451"}}, {"species": "H", "name": "hydrogen atom", "formula": "H", "smiles": "[H]", "spin": "doublet", "⟨S²⟩_in_ωB97M-V": 0.75}], "run_times": ["search over shapes, conformers and spins, with the learned potential OrbMol-v2, 2 runs (4 to 5 atoms): 15 to 16 s each on 4 vCPUs (AMD EPYC).", "PBE0-D3(BJ) relaxations and vibrations, in the DFT code, 3 runs (1 to 5 atoms): 4 to 820 s each on 4 vCPUs (AMD EPYC, Intel Xeon).", "single points in four functionals, with PBE0's charges and bond orders, in the DFT code, 3 runs (1 to 5 atoms): 7 to 140 s each on 4 vCPUs (AMD EPYC, Intel Xeon).", "PBE0 single points without and with spin–orbit coupling, in the DFT code, 3 runs (1 to 5 atoms): 3 to 38 s each on 4 vCPUs (AMD EPYC).", "CCSD(T) in a triple-zeta basis, and MP2 in a quadruple-zeta one, in the DFT code, 2 runs (4 to 5 atoms): 33 to 119 s each on 16 vCPUs (AMD EPYC).", "CCSD(T) in a triple-zeta basis, and MP2 in a quadruple-zeta one, in the DFT code (1 atoms): 2 s on 4 vCPUs (AMD EPYC).", "PBE0-D3(BJ) single points of the two unrelaxed fragments, in the DFT code (4 atoms): 15 s on 4 vCPUs (AMD EPYC)."]}